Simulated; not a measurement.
{"formula": "FrRbSb3", "space_group": "Fmmm", "property": "refractive index and optical absorption", "method": {"name": "r²SCAN with spin–orbit coupling, by independent particles, with the shift that would give HSE06's gap without the coupling, and without excitons, local fields or phonons", "program": "dft", "known_error": "In our tests it missed 15 measured gaps of compounds of Tl, Pb or Bi by 0.4 eV on average, mostly too low, and eight refractive indices were 4% too high."}, "notes": ["Each transition is smeared by 0.1 eV, which limits how well an onset is placed.", "Local fields, which are strong in a molecule or a molecular ion, would lower the index most along its bonds, and can halve the birefringence.", "The remaining notes are on the crystal's structure and ground state.", "Nearly all the compounds of Fr from which the hull is built are copies of like elements' compounds, so a missing competing phase is likelier than usual."], "caution": "Some of these results are doubtful; see the notes after them.", "structure": {"cell": {"a": 9.247, "b": 11.248, "c": 17.504}, "sites": [["Fr", "8f", 0.25, 0.25, 0.25], ["Rb", "8h", 0, 0.2395, 0], ["Sb", "8i", 0, 0, 0.1552], ["Sb", "16n", 0.2647, 0, 0.0794]], "relaxed_in": "r²SCAN+rVV10", "starting_structure": "a guess, made by putting other elements into another crystal's structure, with its cell estimated from like compounds, by learned potentials and a fit to DFT's volumes"}, "values": {"refractive_index_at_long_wavelengths": 3.28, "electronic_permittivity": 11.3, "refractive_index_at_589_nm": 2.88, "refractive_index_at_589_nm_by_polarisation": {"along a": 3.58, "along b": 2.3, "along c": 2.77}, "birefringence_at_long_wavelengths": 1.789, "birefringence_at_589_nm": 1.279, "abbe_number": null, "onset_of_direct_absorption_at_1_per_μm_eV": 0.41, "onset_above_band_gap_eV": 0.09, "onset_of_direct_absorption_at_10_per_μm_eV": 1.08, "direct_absorption_at_589_nm_per_μm": 9.2, "efficiency_of_an_ideal_solar_cell_0.5_μm_thick_by_direct_absorption_percent": 5.6}, "ground_state": {"method": "r²SCAN+rVV10", "program": "dft", "energy_above_hull_meV_per_atom": 24, "magnetic_order": "none"}, "notes_on_the_results": {"notes": ["Every transition is moved up by 0.09 eV, which without the coupling would make the least direct gap 0.34 eV, as in HSE06. The coupling narrows r²SCAN's least direct gap by 0.02 eV, to 0.23 eV, which the shift makes 0.32 eV. It narrows r²SCAN's band gap by 0.02 eV, and the same change turns the 0.34 eV in HSE06 into 0.32 eV.", "The absorption at 589 nm is rough: near that height above the edge, a sum on this k-mesh without the coupling is up to 60% off the converged absorption. The absorption that is given below without the coupling is the converged one.", "Some polarisation reaches 1 per μm at 0.32 eV, and at 0.87 eV all of them do, a spread of 0.55 eV. By axis, it is first reached at 0.32 eV along a, 0.76 eV along b and 0.87 eV along c.", "Up to 7 eV, the mean ε₂, smoothed by 0.1 eV, has peaks of 11 at 1.2 eV, 5.9 at 2.5 eV and 8.7 at 4.6 eV.", "Light of 589 nm lies above the direct gap, so the index there is the real part of a complex one, which we haven't tested and which can change fast with the wavelength. The mean index rises by 0.2728 from 656 to 486 nm, for an Abbe number of 6.9, which doesn't count, since the crystal absorbs at or near those wavelengths.", "The mean indices, the absorption, its onsets and the efficiency are from n and k averaged over the three principal polarisations, whose permittivities are the eigenvalues of the complex tensor. The electronic permittivity is the mean of those eigenvalues in the static limit, and so needn't be the mean index squared. At 589 nm the three polarisations have indices of 2.30, 2.77 and 3.58, and coefficients 4πk/λ of 1.5, 4.6 and 22 per μm. Where the polarisations differ much, a real film or powder can be far from their mean, depending on its grains' size and orientation.", "Sunlight (AM1.5G) offers 68.7 mA/cm² above the band gap of 0.32 eV, of which a film 500 nm thick on a mirror, with no reflection at its front, absorbs 66.4. With only the radiative loss of a perfect absorber with that gap, a film's efficiency would be 5.6%.", "Without the coupling, by the same functional and shift, absorption would reach 1 per μm at 0.42 eV, which is 0.08 eV above its band gap of 0.34 eV; the spread between polarisations would be 0.59 eV; at 589 nm the absorption would be 9.8 per μm and the index 2.87; a film's efficiency would be 6.7%.", "The onsets share the error of HSE06's gap. In our tests on 27 semiconductors to which it gave under 1 eV, HSE06 missed the measured gap by 0.2 eV on average.", "The remaining notes are on the crystal's structure and ground state.", "In r²SCAN+rVV10, a gap as narrow as this crystal's is often half the real one, or less."]}, "run_times": {"this_property": ["r²SCAN single point, 2 runs (10 atoms): 23 s (32 k-points) and 32 s (96 k-points) on 4 vCPUs (Intel Xeon).", "r²SCAN single point with band energies (10 atoms, 63 k-points, bands at 74 k-points): 35 s on 16 vCPUs (Intel Xeon).", "r²SCAN single point with band energies, 2 runs (10 atoms, 63 k-points): 38 s (bands at 23 k-points) and 45 s (bands at 22 k-points) on 4 vCPUs (Intel Xeon).", "HSE06 single point with band energies, 2 runs (10 atoms, 45 k-points): 31 s (bands at 7 k-points) and 33 s (bands at 4 k-points) on 32 vCPUs (Intel Xeon).", "r²SCAN+SOC single point with band energies (10 atoms, 45 k-points, with a search for the band edges over many further k-points): 5.9 min on 16 vCPUs (Intel Xeon).", "r²SCAN+SOC ground state and band symmetries (10 atoms, 4×4×4 k-mesh): 2.5 min on 16 vCPUs (Intel Xeon).", "r²SCAN+SOC single point with independent-particle optics (10 atoms, 147 k-points, 1,176-point k-mesh for the optics, 150 empty bands): 50 min on 32 vCPUs (Intel Xeon).", "r²SCAN single point with independent-particle optics (10 atoms, 147 k-points, 1,176-point k-mesh for the optics, 75 empty bands): 3.7 min on 16 vCPUs (Intel Xeon).", "r²SCAN single point with independent-particle optics (10 atoms, 75 k-points, 75 empty bands, k·p interpolation between the k-points): 16 min on 4 vCPUs (Intel Xeon).", "Together these used 32 vCPU-hours."]}}